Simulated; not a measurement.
{"formula": "NaGaSi2O6", "space_group": "C2/c", "property": "effective masses", "method": {"name": "r²SCAN without spin–orbit coupling or phonons, as the bare bands' conductivity masses, averaged over each edge's carriers at 300 K", "program": "The DFT code and BoltzTraP2 26.3.1", "known_error": "We have no test on bands as narrow as its holes', whose masses depend strongly on the functional, and whose real carriers often hop as small polarons, while in our tests the electrons' masses of 12 semiconductors were 8% off HSE06's."}, "notes": ["A carrier's mass is the harmonic mean over directions.", "The distance to the next band is the least at one k-point, among the states within 0.1 eV of the edge.", "Coordinates of k are in the reciprocal axes of the conventional cell.", "The remaining notes are on the crystal's structure and ground state.", "The gap in r²SCAN is typically 20 to 30% too narrow, by our tests."], "structure": {"cell": {"a": 9.566, "b": 8.696, "c": 5.277, "beta": 107.73}, "sites": [["Na", "4e", 0, 0.2001, 0.25], ["Ga", "4e", 0, 0.5976, 0.25], ["Si", "8f", 0.2087, 0.0913, 0.7668], ["O", "8f", 0.1121, 0.4215, 0.1341], ["O", "8f", 0.1408, 0.2592, 0.6965], ["O", "8f", 0.1472, 0.0098, 0.9914]], "relaxed_in": "r²SCAN", "starting_structure": "a measured one from the Crystallography Open Database"}, "values": {"electron_mass_mₑ": 0.44, "electron_masses_by_direction_mₑ": {"at 9° from a": 0.41, "along b": 0.44, "at 9° from the normal to the ab plane": 0.47}, "electron_density_of_states_mass_mₑ": 0.43, "effective_density_of_conduction_states_at_300_K_per_cm3": 7.1e+18, "conduction_bottom_at": "Γ", "distance_to_the_next_conduction_band_eV": 2.5, "hole_mass_mₑ": 3.9, "hole_masses_by_direction_mₑ": {"along b": 2.7, "at 10° from c": 3.2, "at 10° from the normal to the bc plane": 12}, "hole_density_of_states_mass_mₑ": 5.8, "effective_density_of_valence_states_at_300_K_per_cm3": 3.5e+20, "valence_top_at": "near k = (0, 0.51, 0)", "distance_to_the_next_valence_band_eV": 0.05}, "ground_state": {"method": "r²SCAN", "program": "dft", "energy_above_hull_meV_per_atom": 0, "magnetic_order": "none"}, "run_times": {"this_property": ["r²SCAN single point with band energies, 5 runs (20 atoms, 45 k-points): from 8 s (bands at 84 k-points) to 13 s (bands at 320 k-points) on 16 vCPUs (AMD EPYC), summing to 53 s.", "r²SCAN single point with band energies (20 atoms, 45 k-points, bands at 1 k-point): 8 s on 4 vCPUs (AMD EPYC).", "BoltzTraP2, band interpolation and Boltzmann transport (20 atoms, 6 bands, 491 irreducible k-points): 6 s on 4 vCPUs (Intel Xeon).", "Together these used 15 vCPU-minutes."]}}